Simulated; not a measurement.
{"formula": "MgTe2O5", "space_group": "Pbcn", "property": "relaxed structure and ground state", "method": {"name": "RPBE", "program": "dft", "in_general": "The crystal is relaxed with density functional theory in a plane-wave PAW code, using RPBE, a GGA functional, with spin. DFT starts from a learned potential's guess (PET-MAD or PET-OMat) where that lies near the starting structure, and from the starting structure too where the guess goes far. A few collinear magnetic orders are tried wherever a moment survives, and the relaxation keeps the starting symmetry unless such an order lowers it. All this is at 0 K, for perfectly ordered crystals, without zero-point energy, spin–orbit coupling, a Hubbard U or long-range dispersion forces."}, "structure": {"cell": {"a": 7.509, "b": 11.035, "c": 6.186}, "sites": [["Mg", "4c", 0, 0.0602, 0.25], ["Te", "8d", 0.1396, 0.3464, 0.0177], ["O", "4c", 0, 0.4364, 0.25], ["O", "8d", 0.1461, 0.0658, 0.5518], ["O", "8d", 0.1906, 0.2063, 0.1842]], "relaxed_in": "RPBE", "starting_structure": "a measured one from the Crystallography Open Database", "before_relaxation": {"space_group": "Pbcn", "cell": {"a": 7.239, "b": 10.658, "c": 5.988}, "sites": [["Mg", "4c", 0, 0.0567, 0.25], ["Te", "8d", 0.1334, 0.3454, 0.01], ["O", "4c", 0, 0.4375, 0.25], ["O", "8d", 0.1494, 0.0658, 0.5487], ["O", "8d", 0.1906, 0.2054, 0.1816]]}}, "values": {"volume_Å3_per_atom": 16.02, "density_g_per_cm3": 4.66, "formation_energy_eV_per_atom": -1.331, "band_gap_eV": 2.5, "least_direct_gap_eV": 2.5, "magnetic_order": "none"}, "measured": ["Measured at 295 K: a = 7.239 Å, b = 10.658 Å and c = 5.988 Å (Weil, Acta Crystallographica E, 2005; COD 2207243). The relaxed volume is 10.9% larger. In the measured cell, the relaxed fractional coordinates put every atom within 0.07 Å of its measured place."], "notes_on_the_results": {"notes": ["Relaxed MgTe₂O₅: space group Pbcn, 32 atoms in the primitive cell, 16.02 Å³ per atom, 4.66 g/cm³", "Neighbours: Mg has 6 O (2 at 2.15, 2 at 2.17 and 2 at 2.19 Å) [MgO₆ octahedron, angles 78 to 105°]. Te has 3 O (1 at 1.89, 1 at 1.90 and 1 at 2.04 Å) [TeO₃ trigonal pyramid]. O1 has 2 Te at 2.04 Å (122° apart). O2 has 1 Te at 1.89 Å and 2 Mg at 2.15 and 2.17 Å. O3 has 1 Te at 1.90 Å and 1 Mg at 2.19 Å. The shortest Mg–Mg distance is 3.37 Å.", "Formation energy: −1.331 eV per atom, from hcp Mg (space group P6_3/mmc), trigonal Te (space group P3_121) and O₂ molecules.", "Magnetism: no moments survive from a start with parallel spins.", "Band gap (RPBE): 2.50 eV, direct, at Γ."]}, "run_times": {"this_calculation": ["The learned potential PET-MAD, first guess at the structure, which DFT may not use (32 atoms): 9 s on 4 vCPUs (AMD EPYC).", "RPBE single point, 2 runs (32 atoms): 24 s (90 k-points) and 26 s (24 k-points, spin-polarised) on 4 vCPUs (AMD EPYC).", "RPBE relaxation (32 atoms, 24 k-points, 9 steps): 19 s on 16 vCPUs (AMD EPYC).", "RPBE single point with band energies (32 atoms, 16 k-points, bands at 58 k-points): 11 s on 16 vCPUs (AMD EPYC).", "RPBE single point with band energies (32 atoms, 16 k-points, bands at 4 k-points): 13 s on 4 vCPUs (AMD EPYC).", "Together these used 13 vCPU-minutes."]}}